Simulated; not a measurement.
{"formula": "LiTlGe2Cl6", "space_group": "C2/c", "property": "relaxed structure and formation energy", "method": {"name": "r²SCAN+rVV10", "program": "our DFT code"}, "notes": ["The values with spin–orbit coupling rest on a further run, with no atom moved. All the others leave it out. In our tests on six compounds, our DFT code and VASP differed by 0.01 eV per atom on average in the coupling's effect on the formation energy.", "The hull is built from a list of measured and predicted phases of these elements, in the same method. Most of those were relaxed by a learned potential and then loosely by DFT, which in a few left the potential's cell as it was.", "Without spin–orbit coupling, which lowers free atoms of Tl, Pb, Bi and Po, the cohesive energy is too high.", "A label such as Cl1 counts that element's sites, in the structure's order.", "The formation energy is relative to bcc Li, hcp Tl, diamond Ge and Cl₂ molecules.", "Our list of phases has no other structure of this formula, so none was compared.", "Without spin–orbit coupling, the gap in r²SCAN+rVV10 of a halide of Tl or Pb is typically about 10% too narrow.", "With spin–orbit coupling a gap in r²SCAN+rVV10 is usually too narrow, so it needn't be nearer the real one than the gap without."], "structure": {"cell": {"a": 14.178, "b": 9.405, "c": 10.484, "beta": 128.53}, "sites": [["Li", "4e", 0, 0.2438, 0.25], ["Tl", "4e", 0, 0.8099, 0.25], ["Ge", "8f", 0.1996, 0.4639, 0.1365], ["Cl", "8f", 0.0873, 0.3249, 0.5244], ["Cl", "8f", 0.1124, 0.0814, 0.2049], ["Cl", "8f", 0.2039, 0.4308, 0.918]], "relaxed_in": "r²SCAN+rVV10", "before_relaxation": {"source": "a calculated one from the Alexandria database", "space_group": "C2/c", "cell": {"a": 14.26, "b": 10.729, "c": 10.428, "beta": 127.98}, "sites": [["Li", "4e", 0, 0.2247, 0.25], ["Tl", "4e", 0, 0.8189, 0.25], ["Ge", "8f", 0.1915, 0.4912, 0.147], ["Cl", "8f", 0.0834, 0.321, 0.5123], ["Cl", "8f", 0.1138, 0.08, 0.21], ["Cl", "8f", 0.1894, 0.4108, 0.9343]]}}, "values": {"formation_energy_eV_per_atom": -1.205, "energy_above_hull_meV_per_atom": 59, "cohesive_energy_eV_per_atom": 3.2, "band_gap_eV": 3.54, "gap_is_direct": false, "least_direct_gap_eV": 3.64, "density_g_per_cm3": 3.46, "volume_Å3_per_atom": 27.34, "magnetic_order": "none", "formation_energy_with_spin_orbit_eV_per_atom": -1.185, "band_gap_with_spin_orbit_eV": 3.42, "least_direct_gap_with_spin_orbit_eV": 3.5, "dimensions_of_bonding": 3, "is_polar": false, "nearest_neighbours_Å": {"Ge–Cl": 2.35, "Li–Cl": 2.44, "Tl–Cl": 3.2}, "neighbours": {"Li": "4 Cl (2 at 2.44 and 2 at 2.46 Å) [LiCl₄, with angles of 83, 103, 121 and 144°]", "Tl": "8 Cl (4 at 3.20, 2 at 3.52 and 2 at 3.58 Å) [2 more Cl at 4.11 Å]", "Ge": "4 Cl (2 at 2.35, 1 at 2.36 and 1 at 3.08 Å) [GeCl₃ trigonal pyramid; 1 more Cl at 3.54 Å]", "Cl1": "1 Ge at 2.35 Å, 1 Li at 2.44 Å and 1 Tl at 3.52 Å", "Cl2": "1 Ge at 2.36 Å, 1 Li at 2.46 Å and 1 Tl at 3.20 Å", "Cl3": "2 Ge at 2.35 and 3.08 Å and 2 Tl at 3.20 and 3.58 Å"}, "shortest_distances_of_other_pairs_Å": {"Tl–Ge": 3.92}, "lowest_mixture_of_other_formulas": [{"formula": "TlGeCl3", "space_group": "P2_1/m", "share_of_atoms": 0.5, "formation_energy_eV_per_atom": -1.101, "structure_is_from": "Alexandria"}, {"formula": "GeCl4", "space_group": "P2_1/c", "share_of_atoms": 0.25, "formation_energy_eV_per_atom": -1.155, "structure_is_from": "the Materials Project"}, {"formula": "LiCl", "space_group": "Fm-3m", "share_of_atoms": 0.2, "formation_energy_eV_per_atom": -2.126, "structure_is_from": "the Materials Project"}, {"formula": "Ge", "share_of_atoms": 0.05}], "energy_above_that_mixture_meV_per_atom": 59}, "notes_on_the_results": {"notes": ["DFT reaches this structure both by itself and after a learned potential has taken the relaxation's first steps. No distortion of lower symmetry was looked for, except any that an order of spins or orbitals brings, so the crystal may be unstable against one.", "Through its 4 Cl, Li shares an edge with 1 Tl, and corners with 2 Tl and 4 Ge. Through its 8 Cl, Tl shares edges with 1 Li, 2 Tl and 4 Ge, and corners with 2 Li and 4 Ge. Through its 4 Cl, Ge shares edges with 2 Tl, and corners with 2 Li, 2 Tl and 2 Ge (Ge–Cl–Ge 154°).", "No moments survive from a start with parallel spins.", "The band gap is indirect, from Γ to the zone-boundary point k = (0.5, 0.5, 0). The least direct gap lies at a point near k = (0, 0.11, 0). Here k is in the reciprocal axes of the conventional cell."], "on_the_method": {"known_error": "On compounds with a large volume per atom in our tests, it missed measured formation enthalpies by 0.06 eV per atom and volumes by 1.7% on average. Its competing phases and elements may have used any of our builds. Put on one zero, their energies agreed within 0.13 meV per atom in nine of ten, but about one magnetic run in fifty ended in another state."}}, "run_times": {"relaxation_and_ground_state": ["The learned potential PET-MAD, first guess at the structure, which DFT may not use (20 atoms): 13 s on 4 vCPUs (AMD EPYC).", "Our DFT code, r²SCAN+rVV10 single point, 2 runs (20 atoms, 16 k-points, spin-polarised): 11 s each on 16 vCPUs (Intel Xeon).", "Our DFT code, r²SCAN+rVV10 single point (20 atoms, 16 k-points): 26 s on 4 vCPUs (Intel Xeon).", "Our DFT code, r²SCAN+rVV10 relaxation, 5 runs (20 atoms): from 12 s (18 k-points, 2 steps) to 26 s (72 k-points, 2 steps) on 16 vCPUs (Intel Xeon), summing to 92 s.", "Our DFT code, r²SCAN+rVV10 single point with band energies, 3 runs (20 atoms, 18 k-points): from 9 s (bands at 15 k-points) to 33 s (bands at 60 k-points) on 16 vCPUs (Intel Xeon), summing to 52 s.", "Our DFT code, r²SCAN+rVV10+SOC single point with band energies, 2 runs (20 atoms, 16 k-points): 23 s (bands at 13 k-points) and 50 s (with a search for the band edges over many further k-points) on 16 vCPUs (Intel Xeon).", "Together these used 66 vCPU-minutes."]}}